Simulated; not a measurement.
{"formula": "K3Mo4O13F·3H2O", "space_group": "P-1", "property": "Bader charges", "method": {"name": "r²SCAN, with Bader's analysis of the density", "program": "our DFT code", "known_error": "In our tests on over 100 crystals, our DFT code's and VASP's mean charges of an element differed by 0.01 e in the median, and by about 0.3 e at most, in perchlorates, where our DFT code's match a calculation with all the electrons."}, "notes": ["Sites are numbered by element in the order of the structure's list, and are given only where an element's atoms differ by 0.05 e or more.", "A Bader charge is not an oxidation state: in a salt it's usually smaller, and in an alloy it also counts how the atoms share the space.", "Our own script averages the atoms' charges, and gives any maximum of the density on a bond between two like atoms of a non-metal or metalloid to those atoms.", "The remaining notes are on the crystal's structure and ground state.", "In a wide-gap oxide of Ti, V, Nb, Ta, Mo or W, the gap in r²SCAN is typically 0 to 15% below the measured edge of absorption, by our tests."], "caution": "The crystal's structure or ground state is in some doubt; see the notes after the results.", "values": {"mean_charges_e": {"K": 0.9, "Mo": 2.8, "O": -1.05, "H": 0.61, "F": -0.69}, "charges_of_unlike_sites_e": {"Mo1": 2.84, "Mo2": 2.78, "Mo3": 2.77, "Mo4": 2.79, "O1": -0.93, "O2": -1.24, "O3": -0.9, "O4": -0.9, "O5": -1.15, "O6": -0.95, "O7": -0.93, "O8": -1.16, "O9": -1.22, "O10": -1.01, "O11": -1.08, "O12": -0.91, "O13": -1.23, "O14": -1.07, "O15": -0.93, "O16": -1.22}, "mean_basin_volumes_Å3": {"K": 19.8, "Mo": 9.2, "O": 16.5, "H": 2.2, "F": 16.0}}, "structure": {"cell": {"a": 8.01, "b": 10.528, "c": 10.369, "alpha": 107.65, "beta": 95.2, "gamma": 106.47}, "sites": [["K", "2i", 0.0849, 0.484, 0.325], ["K", "2i", 0.1764, 0.8693, 0.0498], ["K", "2i", 0.3187, 0.8736, 0.6329], ["Mo", "2i", 0.159, 0.2436, 0.6562], ["Mo", "2i", 0.2732, 0.4767, 0.986], ["Mo", "2i", 0.3984, 0.2084, -0.015], ["Mo", "2i", 0.4153, 0.5654, 0.7066], ["O", "2i", -0.03, 0.7387, 0.4759], ["O", "2i", -0.0156, 0.187, 0.2333], ["O", "2i", 0.0892, 0.4052, 0.0444], ["O", "2i", 0.1955, 0.0865, 0.5877], ["O", "2i", 0.1932, 0.4614, 0.8046], ["O", "2i", 0.2114, 0.1366, 0.0438], ["O", "2i", 0.257, 0.5763, 0.5903], ["O", "2i", 0.2953, 0.2766, 0.8608], ["O", "2i", 0.3182, 0.0904, 0.326], ["O", "2i", 0.3369, 0.6599, 0.0711], ["O", "2i", 0.3796, 0.3651, 0.6427], ["O", "2i", 0.3847, 0.3799, 0.3421], ["O", "2i", 0.3468, 0.7431, 0.3694], ["O", "2i", 0.4281, 0.7357, 0.8494], ["O", "2i", 0.4478, 0.0672, 0.8829], ["O", "2i", 0.453, 0.4388, 0.0937], ["H", "2i", 0.0288, 0.1988, 0.3279], ["H", "2i", 0.078, 0.1695, 0.1839], ["H", "2i", 0.3221, 0.7482, 0.2785], ["H", "2i", 0.2615, 0.0665, 0.398], ["H", "2i", 0.3299, 0.1889, 0.3437], ["H", "2i", 0.4489, 0.7097, 0.367], ["F", "2i", 0.0385, 0.8079, 0.256]], "relaxed_in": "r²SCAN", "starting_structure": "a calculated one from the Materials Project"}, "ground_state": {"method": "r²SCAN", "program": "our DFT code", "energy_above_hull_meV_per_atom": 3, "magnetic_order": "none"}, "notes_on_the_results": {"notes": ["The remaining notes are on the crystal's structure and ground state.", "The crystal's relaxation moved far from the starting structure."]}, "run_times": {"this_property": ["Our DFT code, r²SCAN single point with Bader charges (60 atoms, 48 k-points): 52 s on 16 vCPUs (AMD EPYC)."]}}